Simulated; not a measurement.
{"step": "W(CH3)* → W* + CH3*", "face": "W(110)", "about": "Part of a network of reactions for the thermal atomic layer deposition of W on itself. The slab was cut from the crystal at rev-vdW-DF2's lattice (a = 3.172 Å), and is 6.7 Å thick, with its lowest 50% of atoms held. In rev-vdW-DF2's tests of this slab with Cl, CO and an adatom, a finer k-mesh than the energies' moved an energy of adsorption by up to 0.04 eV (2.1%), a wider cell (where the site was the same) by 0.010 eV (0.5%), and more held layers by 0.02 eV (0.8%), where the percentages are of those energies' mean size.", "method": "Plane-wave PAW DFT in our DFT code. rev-vdW-DF2 made the structures and vibrations, from starts that learned potentials proposed, and r²SCAN+rVV10, optB88-vdW and RPBE are single points on those structures. optB88-vdW is close kin to rev-vdW-DF2, so their agreement shows little, and RPBE has no dispersion, so it binds large fragments too weakly. A star marks what is adsorbed. Each fragment is alone in its cell on a clean face, where a film that grows is crowded and rough. Energies are electronic, with no zero-point energy unless they say so. The slab is W64, with its lowest 32 atoms held, in a cell of 1.14 nm² by 22.5 Å, with a dipole correction. Its k-mesh is 3×3 for structures and 3×3 for energies, which are extrapolated from a Gaussian smearing of 0.2 eV. Each energy had a search for lower electronic states. rev-vdW-DF2's also tested for a magnet, and the other methods have spin only where it found one. Wavenumbers are with the slab held still, so by the reduced mass the stretch of a bond to one of its atoms is too low, by up to about half where that atom is much the lighter. Reactants and products are each at their lowest found, and apart, from runs that aren't among those timed here. Atoms count as bonded within 1.22 times the sum of their covalent radii plus 0.1 Å, and hollows of different stacking aren't told apart.", "search": "The learned potential PET-MAD began 18 scans and 40 guesses with the bonds half made, and refined the lowest, which it also tried at 24 other places. Another learned potential climbed from 32 copies of the lowest tops. DFT tried 2 of the lowest paths, and a lower one may exist. Moves between sites and conformers are taken to be faster than the step. One calculator jumped between all these structures, which is the likely cause of any warning on its trajectory's energy.", "known_errors": ["Against 15 barriers of small molecules on Ru, Rh, Ir and NiAl, derived from measurements (three are those of functionals that match molecular beams, one of them RPBE), the mean absolute error was 0.41 eV (46% of the mean size) in rev-vdW-DF2, 0.50 (55%) in r²SCAN+rVV10, 0.35 (39%) in optB88-vdW and 0.16 (18%) in RPBE. On average rev-vdW-DF2 put the 7 from the gas 0.56 eV (77%) too low, the 5 splittings on the surface 0.29 eV (31%) too low and the 3 recombinations 0.28 eV (22%) too high. In rev-vdW-DF2, 29 differences between them of over 0.2 eV (0.87 on average) were 58% off, and 86% had the right sign. So rev-vdW-DF2 missed our pass mark (0.2 eV and 25%, with differences under 50% off and 85% right in sign). RPBE met it. Trends between faces are barely tested. No measured case had a halogen, a precursor or a large ligand, or was on Mo or a silicide.", "In all 26 whole reactions that were checked against tabulated enthalpies (of metal halides, carbonyls and RuO₄), all four methods put the way from the gaseous precursor to the film too far uphill, by a mean 1.6 to 1.9 eV a molecule (47% to 57% of the mean size). Their spread doesn't show this error, and how it's shared among the steps is unknown.", "A random 162 steps were searched again on PET-MAD alone, about three times as hard and from another seed. In rev-vdW-DF2 its top was over 0.1 eV lower (about 14% of a typical barrier) in 24, and that much higher in 11. Only 10 of the lower ones were converged saddles that lead to the products, and those were at most 0.5 eV lower.", "As a test of the program alone, VASP made r²SCAN+rVV10 single points on the same structures for 1099 steps of smaller fragments without spin. Its barriers differed from our DFT code's by a mean 0.004 eV (0.6% of their mean size), and by at most 0.03."], "outcome": "The top is a saddle that was converged on DFT's forces, with a negative curvature along its mode. DFT relaxations from its two sides gave the structures before and after it. Those could stop at 0.05 eV/Å, so either may be a shelf and no true minimum.", "top_above_the_reactants_eV": {"rev-vdW-DF2": 0.3, "r²SCAN+rVV10": 0.36, "optB88-vdW": 0.35, "RPBE": 0.62, "range": "0.32 eV, 79% of their mean size (0.06 eV without RPBE)"}, "reaction_energy_eV": {"rev-vdW-DF2": -0.37, "r²SCAN+rVV10": -0.42, "optB88-vdW": -0.25, "RPBE": -0.01, "range": "0.41 eV, 156% of their mean size (0.17 eV without RPBE)", "signs": "too near zero to tell"}, "rates": {"about": "By transition-state theory, at kT/h over the highest in free energy of the top and the two sides, with no tunnelling, diffusion or count of equivalent paths. Where two fragments meet, a constant is per site, and is to be multiplied by both coverages. The adsorbate's atoms vibrate harmonically on a rigid slab, with imaginary modes and those under 50 cm⁻¹ raised to that, which understates the entropy of what is loosely bound.", "°C": [200, 300, 400], "forward": {"rev-vdW-DF2_zero_point_change_to_the_top_eV": 0.0, "rev-vdW-DF2_prefactor_over_the_top_at_300_°C_per_s": "1.9e+11", "log10_rate_constant_per_s": {"rev-vdW-DF2": [8.1, 8.6, 9.0], "r²SCAN+rVV10": [7.4, 8.1, 8.5], "optB88-vdW": [7.6, 8.2, 8.6], "RPBE": [4.7, 5.8, 6.6], "range": [3.4, 2.8, 2.4], "range_without_RPBE": [0.7, 0.5, 0.5]}}, "backward": {"rev-vdW-DF2_zero_point_change_to_the_top_eV": 0.0, "rev-vdW-DF2_prefactor_over_the_top_at_300_°C_per_s": "7.7e+12", "log10_rate_constant_per_s": {"rev-vdW-DF2": [5.7, 7.0, 7.9], "r²SCAN+rVV10": [4.5, 6.0, 7.0], "optB88-vdW": [6.4, 7.6, 8.4], "RPBE": [6.1, 7.3, 8.2], "range": [1.9, 1.6, 1.4], "range_without_RPBE": [1.9, 1.6, 1.4]}}}, "in_rev-vdW-DF2": {"apart": {"W(CH3)*": "W to 4 W", "W*": "W to 4 W", "CH3*": "C to 3 W"}, "along_the_path": {"before": {"eV_against_the_top_on_the_structures_mesh": -0.12, "parting_W1–C2_Å": 2.39, "bonded": "W to 4 W; C to 1 W"}, "top": {"eV_against_the_top_on_the_structures_mesh": 0.0, "parting_W1–C2_Å": 2.7, "bonded": "W to 4 W; C to 1 W"}, "after": {"eV_against_the_top_on_the_structures_mesh": -0.53, "parting_W1–C2_Å": 4.04, "bonded": "W to 4 W; C to 3 W"}}, "at_the_top": {"bonds_to_the_slab_Å": {"W1–W(s)": [2.45, 2.47, 2.61, 3.06], "C2–W(s)": [2.27]}, "own_bonds_Å": {"C2–H3": 1.14, "C2–H4": 1.12, "C2–H5": 1.1}, "bader_charge_e": -0.49, "bader_charges_e": {"W1": -0.02, "C2": -0.4, "H3": -0.07, "H4": -0.02, "H5": 0.02}, "work_function_eV": {"clean": 5.02, "with_it": 4.45}, "d_band_centre_of_the_bonded_atoms_when_clean_eV": 0.0, "largest_move_of_a_slab_atom_Å": 0.14, "wavenumbers_cm-1": "161i 66 113 136 188 294 399 597 649 1223 1330 1359 2566 2703 2973", "structure_Å": "W1 0.00 0.00 1.85; C2 1.92 -1.85 2.26; H3 1.04 -1.68 2.96; H4 2.03 -2.96 2.38; H5 2.80 -1.40 2.75; W(s) -1.15 -1.12 0.00; W(s) -2.02 1.49 0.10; W(s) 1.64 -1.10 0.14; W(s) 0.71 1.51 0.03"}}, "run_times": ["a search for a fragment's poses with the learned potential PET-MAD (69 atoms): 116 s on 16 vCPUs (AMD EPYC).", "a search for a step's saddles with the learned potential PET-MAD (69 atoms): 706 s on 16 vCPUs (Intel Xeon).", "rev-vdW-DF2 search for a saddle and its ends in our DFT code, with the learned potential PET-MAD choosing the steps (69 atoms): 1,526 s on 16 vCPUs (Intel Xeon).", "rev-vdW-DF2 relaxation of a slab in our DFT code (64 atoms): 78 s on 16 vCPUs (Intel Xeon).", "rev-vdW-DF2 single point on a slab in our DFT code, with a search for lower electronic states, 3 runs (64 to 69 atoms): 35 to 440 s each on 16 vCPUs (AMD EPYC, Intel Xeon).", "r²SCAN+rVV10 single point on a slab in our DFT code, with a search for lower electronic states, 2 runs (64 to 69 atoms): 196 to 294 s each on 16 vCPUs (Intel Xeon).", "optB88-vdW single point on a slab in our DFT code, with a search for lower electronic states, 2 runs (64 to 69 atoms): 75 to 122 s each on 16 vCPUs (AMD EPYC, Intel Xeon).", "RPBE single point on a slab in our DFT code, with a search for lower electronic states, 2 runs (64 to 69 atoms): 36 to 105 s each on 16 vCPUs (AMD EPYC, Intel Xeon).", "searches for saddles and their ends with a learned potential, and not DFT (69 atoms): 14 s on one shared H100.", "rev-vdW-DF2 force constants of an adsorbate by finite differences in our DFT code (69 atoms): 1,544 s on 16 vCPUs (Intel Xeon)."]}